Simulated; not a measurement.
{"material": "amorphous SiO₂/largely crystalline HfO₂ with an oxide layer of 75% In and 25% Sr", "family": "dipole layers between amorphous silica and largely crystalline hafnia", "design": {"dopant": "In", "codopant": "Sr", "share": 25}, "added_cations_1e14_per_cm2": {"In": 5.44, "Sr": 1.81}, "method": "Learned potentials made this structure. NEP89 quenched the two films, and PET-MAD relaxed them, and then, with every mass set to 25 u, melted the middle of the stack at 5000 K, held it at 3200 K for 4.5 ps, cooled it to 1400 K in 9 ps and then to 100 K, and relaxed it. r²SCAN at 500 eV (PAW, Γ point, dipole correction) then relaxed it for up to 12 steps, towards 0.12 eV/Å. Atoms tagged 0 stayed where the potentials put them, and those tagged 2 moved as one body. The undoped stacks' and crystalline oxides' values were calculated beforehand in the DFT code, with the same PAW files. A threshold shift is the vacuum step of a blank, which is the same stack with a layer of HfO₂, less this stack's.", "check_against_measurements": "This method missed its check: for six elements, differences between mean shifts were 0.32 V off, where 0.25 was allowed and predicting no change gives 0.44. That supports a large change's direction, and not its size. The other quantities are unchecked. No measured shift was compared for In. Measured with Sr alone, in other stacks: the most negative of five caps of unknown dose (Kirsch et al., Applied Physics Letters, 2008), whose shifts were 0.25 to 0.6 V in size (Sivasubramani et al., VLSI Symposium 2007).", "limits": "There is no silicon channel, gate metal or fixed charge, and the layer was put at the interface by hand. The potentials have no explicit long-range electrostatics. PET-MAD's energies favour large dipoles more than r²SCAN's do, so it probably exaggerates differences between layers. The slab's free faces can set its gap. The melt's height is fixed by an assumed volume for each oxide, which the added thickness mostly repeats.", "note": "This is one small glass. Its step scatters from glass to glass by 0.6 to 1.2 V, depending on the layer, so only the mean of many is a prediction. A state's shares are as the DFT code divides it among the atoms, and another division would give other shares.", "zero_of_the_shifts": "The blank only adds HfO₂ to HfO₂, which should shift nothing, yet its vacuum step lies 0.26 ± 0.05 V from that of the stack with no layer, for an unknown cause. So the zero of these shifts is unsure by about that much, and those from the blank were mostly more negative than the measured ones.", "threshold_shift_of_all_cells_V": {"mean": -0.549, "standard_error": 0.076, "cells": 127, "mean_from_the_stack_with_no_layer": -0.278}, "r2SCAN": {"vacuum_step_hafnia_less_silica_eV": 0.523, "slab_gap_eV": 1.847, "highest_filled_state_shares": {"O": 0.95, "Si": 0.0, "Hf": 0.05, "Sr": 0.0, "In": 0.0}, "lowest_empty_state_shares": {"O": 0.54, "Si": 0.05, "Hf": 0.01, "Sr": 0.01, "In": 0.38}, "threshold_shift_V": -2.094, "largest_force_left_eV_per_angstrom": 0.08, "dopants": {"In": {"effective_coordination_number": 4.6, "oxygen_bond_angstrom": 2.122, "share_of_its_oxygens_on_Si": 0.52, "share_of_its_oxygens_on_Hf": 0.43}, "Sr": {"effective_coordination_number": 6.29, "oxygen_bond_angstrom": 2.63, "share_of_its_oxygens_on_Si": 0.79, "share_of_its_oxygens_on_Hf": 0.29}}, "Si_O_Si_bridges": 41, "oxygens_on_one_Si": 14, "O_O_bonds": 0}, "structure_from_the_learned_potentials": {"cell_angstrom": [10.5, 10.5, 29.0], "elements": "O Si Si O O Si Si O O Si O O O O O O Si Si O O O O O Si O O O O O Si O O Si Si Si O O O O O Si O Si O O Si O Si O O O O O O Si Si Si O Si O Si O O O O O Si Si Si O O O O O O O Hf O O Hf Hf O Hf O Hf O O Hf O O O Hf O O Hf O Hf O O Hf O O O O Hf O O O Hf Hf O O O Hf O Hf O Hf O O O Hf O Hf O Hf O O O Hf O O Hf O O Hf O Hf O O O Hf O O O O O O O Sr In O In O O In In In O O O Sr In", "tags": "0111011010010010000011001111000001011000110100110100011000110100110110001221211212112121121222211112112222122112222121112112211212111221221121221111111111111111111", "positions_angstrom": [[3.617, 1.126, 7.472], [9.06, 9.934, 14.792], [6.704, 1.513, 10.988], [7.614, 0.725, 9.961], [2.63, 7.328, 5.646], [7.322, 7.197, 11.698], [0.293, 1.837, 14.275], [6.095, 4.151, 5.883], [6.891, 8.744, 11.638], [1.507, 3.139, 6.268], [9.418, 0.23, 6.099], [2.014, 8.419, 10.068], [2.141, 4.634, 6.029], [0.182, 6.115, 6.091], [5.915, 2.714, 10.246], [10.441, 2.784, 5.936], [6.279, 2.517, 6.073], [1.749, 6.162, 6.422], [7.219, 9.412, 6.951], [8.988, 1.961, 8.022], [2.682, 10.126, 12.258], [6.081, 1.982, 15.255], [2.459, 2.173, 5.372], [8.832, 9.543, 7.052], [10.258, 6.193, 13.231], [4.277, 8.301, 11.197], [8.71, 6.928, 10.96], [1.92, 7.723, 12.595], [9.32, 8.074, 6.656], [2.61, 7.685, 8.741], [4.846, 8.746, 6.412], [6.202, 2.205, 7.672], [6.778, 5.261, 6.873], [6.577, 9.777, 12.839], [9.443, 6.507, 7.027], [10.027, 1.564, 10.395], [5.735, 0.458, 11.817], [1.699, 2.822, 7.863], [9.465, 6.393, 8.659], [7.808, 2.2, 5.621], [1.137, 6.275, 12.397], [6.094, 6.477, 10.863], [3.26, 8.761, 6.189], [0.715, 6.125, 10.797], [5.09, 1.649, 5.356], [9.194, 1.832, 6.398], [2.886, 1.786, 10.041], [2.727, 8.703, 11.508], [9.324, 9.931, 8.551], [9.481, 4.347, 10.406], [3.969, 6.852, 9.055], [2.619, 8.9, 7.667], [6.53, 4.688, 8.373], [10.468, 0.188, 14.323], [8.752, 5.815, 13.801], [3.077, 2.262, 8.499], [6.088, 8.315, 7.318], [6.265, 6.781, 6.828], [9.675, 5.923, 10.178], [8.219, 0.142, 15.988], [3.602, 1.123, 5.841], [0.577, 2.44, 12.78], [8.343, 5.433, 6.528], [1.749, 6.509, 8.029], [8.066, 10.031, 13.47], [6.797, 7.959, 16.536], [5.746, 3.326, 8.75], [9.097, 0.91, 9.27], [5.119, 7.5, 10.044], [5.972, 8.356, 8.951], [3.092, 10.142, 5.339], [4.138, 3.494, 8.599], [0.09, 2.798, 17.8], [0.19, 7.922, 21.638], [0.239, 9.673, 23.593], [8.977, 0.834, 18.837], [1.604, 9.671, 22.118], [2.119, 4.446, 17.939], [3.65, 1.69, 17.95], [6.853, 2.664, 22.136], [0.481, 7.949, 19.324], [5.442, 0.919, 21.648], [5.285, 2.536, 16.975], [5.474, 4.414, 17.755], [9.445, 4.415, 23.228], [3.646, 3.362, 15.969], [8.297, 9.669, 23.658], [0.477, 4.44, 19.311], [2.153, 5.066, 12.707], [7.965, 4.414, 21.85], [5.524, 5.115, 14.809], [6.853, 6.165, 22.136], [3.04, 9.669, 23.652], [8.299, 6.168, 23.658], [1.604, 2.67, 22.115], [6.812, 9.511, 19.957], [5.57, 7.974, 19.579], [6.697, 2.672, 20.085], [7.576, 5.796, 17.563], [6.856, 9.666, 22.132], [4.502, 6.909, 17.933], [1.223, 9.759, 19.955], [5.483, 2.664, 23.608], [5.438, 4.414, 21.65], [1.603, 6.171, 22.118], [2.719, 7.922, 21.834], [6.567, 6.217, 20.017], [7.968, 7.916, 21.844], [9.443, 7.917, 23.228], [7.132, 4.461, 19.127], [4.06, 9.184, 19.528], [5.439, 7.91, 21.649], [8.298, 2.664, 23.661], [9.445, 0.918, 23.227], [5.484, 6.163, 23.609], [3.193, 10.103, 18.048], [0.188, 4.42, 21.636], [7.063, 0.91, 19.258], [5.853, 0.508, 17.734], [4.353, 3.069, 12.934], [0.24, 2.67, 23.594], [2.066, 2.575, 17.054], [7.285, 2.682, 17.735], [4.186, 4.418, 23.23], [5.483, 9.667, 23.599], [2.484, 6.367, 17.456], [1.409, 6.206, 19.944], [2.722, 0.919, 21.832], [0.26, 6.386, 17.652], [4.187, 7.918, 23.23], [2.78, 6.318, 15.544], [8.778, 5.831, 15.367], [0.349, 1.029, 19.403], [2.718, 4.423, 21.834], [0.239, 6.168, 23.594], [8.952, 7.199, 16.89], [0.193, 0.924, 21.636], [4.188, 0.917, 23.228], [1.317, 2.686, 20.006], [1.92, 8.331, 17.805], [7.97, 0.917, 21.841], [5.863, 6.1, 16.601], [3.041, 2.67, 23.645], [3.041, 6.172, 23.649], [9.471, 2.549, 14.849], [9.249, 8.307, 18.568], [8.227, 4.392, 13.179], [5.533, 9.497, 13.983], [7.589, 6.845, 13.245], [1.901, 8.919, 14.988], [9.253, 2.947, 11.948], [9.066, 4.493, 19.328], [8.92, 2.038, 16.756], [3.876, 9.652, 16.286], [9.606, 8.508, 15.346], [6.029, 9.861, 15.966], [3.712, 1.366, 12.004], [3.452, 4.606, 14.328], [7.422, 2.16, 12.27], [1.601, 2.018, 15.172], [1.403, 0.608, 17.718], [1.371, 3.584, 10.62], [6.379, 3.386, 13.796]]}, "structure_after_r2SCAN": {"cell_angstrom": [10.5, 10.5, 29.0], "elements": "O Si Si O O Si Si O O Si O O O O O O Si Si O O O O O Si O O O O O Si O O Si Si Si O O O O O Si O Si O O Si O Si O O O O O O Si Si Si O Si O Si O O O O O Si Si Si O O O O O O O Hf O O Hf Hf O Hf O Hf O O Hf O O O Hf O O Hf O Hf O O Hf O O O O Hf O O O Hf Hf O O O Hf O Hf O Hf O O O Hf O Hf O Hf O O O Hf O O Hf O O Hf O Hf O O O Hf O O O O O O O Sr In O In O O In In In O O O Sr In", "tags": "0111011010010010000011001111000001011000110100110100011000110100110110001221211212112121121222211112112222122112222121112112211212111221221121221111111111111111111", "positions_angstrom": [[3.617, 1.126, 7.472], [8.855, 9.901, 14.64], [6.654, 1.49, 10.945], [7.559, 0.71, 9.906], [2.63, 7.328, 5.646], [7.24, 7.143, 11.681], [0.162, 1.74, 14.156], [6.095, 4.151, 5.883], [6.749, 8.671, 11.53], [1.507, 3.139, 6.268], [9.418, 0.23, 6.099], [1.968, 8.411, 10.042], [2.141, 4.634, 6.029], [0.182, 6.115, 6.091], [5.936, 2.748, 10.238], [10.441, 2.784, 5.936], [6.279, 2.517, 6.073], [1.749, 6.162, 6.422], [7.219, 9.412, 6.951], [8.988, 1.961, 8.022], [2.572, 10.109, 12.222], [5.848, 1.958, 15.095], [2.459, 2.173, 5.372], [8.832, 9.543, 7.052], [10.177, 6.164, 13.15], [4.209, 8.285, 11.192], [8.616, 6.886, 10.923], [1.838, 7.693, 12.55], [9.32, 8.074, 6.656], [2.61, 7.685, 8.741], [4.846, 8.746, 6.412], [6.202, 2.205, 7.672], [6.778, 5.261, 6.873], [6.404, 9.736, 12.7], [9.443, 6.507, 7.027], [9.964, 1.55, 10.405], [5.632, 0.421, 11.672], [1.699, 2.822, 7.863], [9.465, 6.393, 8.659], [7.808, 2.2, 5.621], [1.054, 6.256, 12.327], [6.011, 6.41, 10.858], [3.26, 8.761, 6.189], [0.647, 6.123, 10.734], [5.09, 1.649, 5.356], [9.194, 1.832, 6.398], [2.867, 1.764, 10.019], [2.657, 8.683, 11.491], [9.324, 9.931, 8.551], [9.418, 4.313, 10.393], [3.969, 6.852, 9.055], [2.619, 8.9, 7.667], [6.53, 4.688, 8.373], [10.278, 0.111, 14.144], [8.679, 5.781, 13.742], [3.077, 2.262, 8.499], [6.088, 8.315, 7.318], [6.265, 6.781, 6.828], [9.607, 5.887, 10.168], [8.021, 0.152, 15.806], [3.602, 1.123, 5.841], [0.537, 2.394, 12.703], [8.343, 5.433, 6.528], [1.749, 6.509, 8.029], [7.89, 9.986, 13.308], [6.52, 7.966, 16.313], [5.746, 3.326, 8.75], [9.06, 0.9, 9.268], [5.104, 7.51, 10.057], [5.972, 8.356, 8.951], [3.092, 10.142, 5.339], [4.138, 3.494, 8.599], [-0.179, 2.839, 17.594], [-0.115, 7.942, 21.43], [-0.066, 9.694, 23.384], [8.704, 0.865, 18.624], [1.3, 9.692, 21.909], [1.854, 4.471, 17.769], [3.415, 1.708, 17.827], [6.548, 2.685, 21.928], [0.188, 7.963, 19.143], [5.137, 0.94, 21.439], [5.038, 2.554, 16.819], [5.16, 4.446, 17.579], [9.14, 4.436, 23.02], [3.397, 3.329, 15.804], [7.992, 9.69, 23.45], [0.189, 4.469, 19.121], [2.056, 5.036, 12.596], [7.66, 4.435, 21.641], [5.358, 5.113, 14.636], [6.548, 6.186, 21.928], [2.735, 9.69, 23.444], [7.994, 6.189, 23.45], [1.299, 2.691, 21.907], [6.539, 9.53, 19.763], [5.282, 8.001, 19.408], [6.432, 2.701, 19.863], [7.249, 5.821, 17.331], [6.552, 9.687, 21.923], [4.211, 6.944, 17.825], [0.932, 9.767, 19.754], [5.178, 2.685, 23.4], [5.133, 4.435, 21.441], [1.298, 6.192, 21.909], [2.414, 7.942, 21.625], [6.304, 6.257, 19.805], [7.663, 7.937, 21.636], [9.138, 7.938, 23.019], [6.847, 4.497, 18.933], [3.799, 9.25, 19.364], [5.134, 7.931, 21.441], [7.993, 2.685, 23.453], [9.14, 0.939, 23.018], [5.179, 6.184, 23.4], [2.914, 10.128, 17.894], [-0.117, 4.441, 21.428], [6.809, 0.918, 19.104], [5.643, 0.557, 17.549], [4.238, 3.072, 12.806], [-0.064, 2.691, 23.385], [1.826, 2.584, 16.946], [7.044, 2.778, 17.5], [3.881, 4.439, 23.022], [5.178, 9.688, 23.391], [2.232, 6.388, 17.337], [1.152, 6.231, 19.738], [2.417, 0.94, 21.623], [0.009, 6.422, 17.495], [3.882, 7.938, 23.022], [2.694, 6.324, 15.444], [8.783, 5.705, 15.297], [0.06, 1.041, 19.237], [2.413, 4.444, 21.626], [-0.066, 6.189, 23.386], [8.681, 7.172, 16.738], [-0.112, 0.945, 21.428], [3.883, 0.938, 23.02], [1.035, 2.7, 19.785], [1.656, 8.364, 17.61], [7.665, 0.938, 21.633], [5.522, 6.145, 16.437], [2.736, 2.691, 23.436], [2.736, 6.192, 23.441], [9.311, 2.484, 14.628], [8.948, 8.293, 18.396], [8.082, 4.419, 13.049], [5.326, 9.493, 13.819], [7.535, 6.864, 13.233], [1.667, 8.933, 14.912], [9.165, 2.928, 11.973], [8.786, 4.583, 19.095], [8.672, 2.062, 16.565], [3.644, 9.707, 16.137], [9.358, 8.468, 15.2], [5.792, 9.897, 15.808], [3.621, 1.325, 12.018], [3.308, 4.604, 14.212], [7.343, 2.088, 12.26], [1.427, 1.849, 15.102], [1.137, 0.636, 17.567], [1.294, 3.518, 10.606], [6.244, 3.386, 13.692]]}, "run_times": ["melt and quench of 2 cells with the learned potential PET-MAD, 64 runs (163 atoms): 2,027 to 4,912 s each on 4 vCPUs (AMD EPYC, Intel Xeon).", "r²SCAN relaxation, 127 runs (163 atoms): 136 to 1,043 s each on 16 vCPUs (AMD EPYC, Intel Xeon).", "HSE06 single point, 4 runs (163 atoms): 420 to 833 s each on 16 vCPUs (AMD EPYC, Intel Xeon)."]}